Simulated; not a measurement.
{"formula": "C24H22CuN4O8", "space_group": "P-1", "property": "electric field gradients and quadrupole couplings", "method": {"name": "r²SCAN+rVV10", "program": "dft", "known_error": "In our tests on 74 crystals, none a known magnet or with a U, 83 quadrupole couplings lay typically 10% from the measured ones, but small ones can be far off, and in four salts with nearly degenerate d orbitals Fe's Mössbauer splittings were mostly 1.6 to 3 times too large."}, "notes": ["The gradients are for atoms at rest. Vzz is the tensor's principal value of largest size. A coupling is the size of eQVzz/h, for the isotope's tabulated quadrupole moment Q (Stone, IAEA, INDC(NDS)-0833, 2021). A site's number counts its element's sites in the structure's order.", "The gradients are those of the magnetic state, whose order, uneven filling of the orbitals or slight distortion can give a site a gradient or an asymmetry that the structure's symmetry forbids. Where it makes a site's atoms differ, the largest is given. An NQR line leaves out the hyperfine field of that order, which would split it.", "Our tests had no ²H, and no ¹⁴N in a molecule. Where water or a CH₃, NH₃ or NH₄ group turns, a measured coupling is an average, and can be far smaller.", "The remaining notes are on the crystal's structure and ground state.", "r²SCAN binds monovalent Cu in oxides too weakly against divalent Cu and the metal, by about 0.1 eV for each Cu atom in our test against measurement. So it makes Cu₂O unstable against CuO and Cu, though the real one is stable.", "Without a U, the gap in r²SCAN+rVV10 of a compound with moments on an open d shell can be several times too narrow.", "r²SCAN+rVV10 can choose the wrong magnetic order, or give one to a crystal that really has none."], "caution": "Some of these results are doubtful; see the notes after them.", "structure": {"cell": {"a": 7.198, "b": 8.552, "c": 9.65, "alpha": 96.21, "beta": 93.51, "gamma": 107.32}, "sites": [["N", "2i", 0.2642, 0.1012, 0.9519], ["N", "2i", 0.4583, 0.8852, 0.1338], ["H", "2i", 0.1249, 0.6736, 0.9495], ["H", "2i", 0.1306, 0.4305, 0.2927], ["H", "2i", 0.1614, 0.5897, 0.1044], ["H", "2i", 0.1734, 0.828, 0.3621], ["H", "2i", 0.2309, 0.5115, 0.9446], ["H", "2i", 0.2652, 0.0827, 0.5381], ["H", "2i", 0.2872, 0.9111, 0.7953], ["H", "2i", 0.3667, 0.3001, 0.7442], ["H", "2i", 0.3624, 0.586, 0.7204], ["H", "2i", 0.3683, 0.3296, 0.0915], ["H", "2i", 0.3567, 0.9212, 0.1881], ["Cu", "1a", 0, 0, 0], ["C", "2i", 0.1327, 0.1187, 0.2745], ["C", "2i", 0.1912, 0.2438, 0.4021], ["C", "2i", 0.1845, 0.403, 0.3913], ["C", "2i", 0.2243, 0.6232, 0.0076], ["C", "2i", 0.2579, 0.2063, 0.5296], ["C", "2i", 0.2478, 0.5262, 0.5054], ["C", "2i", 0.2477, 0.6975, 0.4932], ["C", "2i", 0.3165, 0.3287, 0.6447], ["C", "2i", 0.3136, 0.4883, 0.6326], ["C", "2i", 0.3531, 0.0257, 0.8629], ["C", "2i", 0.4035, 0.2449, 0.0143], ["C", "2i", 0.4216, 0.7452, 0.0384], ["O", "2i", 0.0543, 0.1613, 0.1686], ["O", "2i", 0.1643, 0.9819, 0.2721], ["O", "2i", 0.174, 0.7129, 0.3677], ["O", "2i", 0.3088, 0.812, 0.5877]], "relaxed_in": "r²SCAN+rVV10", "starting_structure": "a measured one from the Crystallography Open Database"}, "values": {"sites": {"N1": {"Vzz_1e21_V_per_m2": -4.03, "asymmetry": 0.73, "isotope": "14N", "quadrupole_coupling_size_MHz": 1.99, "highest_NQR_line_MHz": 1.86}, "N2": {"Vzz_1e21_V_per_m2": -3.82, "asymmetry": 0.49, "isotope": "14N", "quadrupole_coupling_size_MHz": 1.89, "highest_NQR_line_MHz": 1.65}, "H1": {"Vzz_1e21_V_per_m2": 2.68, "asymmetry": 0.04, "isotope": "2H", "quadrupole_coupling_size_MHz": 0.185, "highest_NQR_line_MHz": 0.141}, "H2": {"Vzz_1e21_V_per_m2": 2.91, "asymmetry": 0.03, "isotope": "2H", "quadrupole_coupling_size_MHz": 0.201, "highest_NQR_line_MHz": 0.152}, "H3": {"Vzz_1e21_V_per_m2": 2.76, "asymmetry": 0.03, "isotope": "2H", "quadrupole_coupling_size_MHz": 0.191, "highest_NQR_line_MHz": 0.145}, "H4": {"Vzz_1e21_V_per_m2": 2.96, "asymmetry": 0.1, "isotope": "2H", "quadrupole_coupling_size_MHz": 0.205, "highest_NQR_line_MHz": 0.159}, "H5": {"Vzz_1e21_V_per_m2": 2.81, "asymmetry": 0.04, "isotope": "2H", "quadrupole_coupling_size_MHz": 0.194, "highest_NQR_line_MHz": 0.147}, "H6": {"Vzz_1e21_V_per_m2": 2.74, "asymmetry": 0.05, "isotope": "2H", "quadrupole_coupling_size_MHz": 0.19, "highest_NQR_line_MHz": 0.145}, "H7": {"Vzz_1e21_V_per_m2": 2.81, "asymmetry": 0.08, "isotope": "2H", "quadrupole_coupling_size_MHz": 0.194, "highest_NQR_line_MHz": 0.149}, "H8": {"Vzz_1e21_V_per_m2": 2.9, "asymmetry": 0.07, "isotope": "2H", "quadrupole_coupling_size_MHz": 0.2, "highest_NQR_line_MHz": 0.154}, "H9": {"Vzz_1e21_V_per_m2": 2.87, "asymmetry": 0.04, "isotope": "2H", "quadrupole_coupling_size_MHz": 0.198, "highest_NQR_line_MHz": 0.151}, "H10": {"Vzz_1e21_V_per_m2": 2.99, "asymmetry": 0.09, "isotope": "2H", "quadrupole_coupling_size_MHz": 0.207, "highest_NQR_line_MHz": 0.159}, "H11": {"Vzz_1e21_V_per_m2": 2.94, "asymmetry": 0.14, "isotope": "2H", "quadrupole_coupling_size_MHz": 0.203, "highest_NQR_line_MHz": 0.159}, "Cu": {"Vzz_1e21_V_per_m2": 4.81, "asymmetry": 0.6, "Vzz_axis": "towards a neighbouring O", "isotope": "63Cu", "quadrupole_coupling_size_MHz": 25.6, "highest_NQR_line_MHz": 13.5}, "C1": {"Vzz_1e21_V_per_m2": 3.73, "asymmetry": 0.45}, "C2": {"Vzz_1e21_V_per_m2": 2.27, "asymmetry": 0.6}, "C3": {"Vzz_1e21_V_per_m2": 3.6, "asymmetry": 0.04}, "C4": {"Vzz_1e21_V_per_m2": 1.05, "asymmetry": 0.07}, "C5": {"Vzz_1e21_V_per_m2": 3.75, "asymmetry": 0.1}, "C6": {"Vzz_1e21_V_per_m2": 2.2, "asymmetry": 0.65}, "C7": {"Vzz_1e21_V_per_m2": 3.55, "asymmetry": 0.9}, "C8": {"Vzz_1e21_V_per_m2": 2.97, "asymmetry": 0.03}, "C9": {"Vzz_1e21_V_per_m2": 3.55, "asymmetry": 0.1}, "C10": {"Vzz_1e21_V_per_m2": -2.46, "asymmetry": 0.19}, "C11": {"Vzz_1e21_V_per_m2": -1.79, "asymmetry": 0.46}, "C12": {"Vzz_1e21_V_per_m2": -2.34, "asymmetry": 0.34}, "O1": {"Vzz_1e21_V_per_m2": 10.2, "asymmetry": 0.71, "isotope": "17O", "quadrupole_coupling_size_MHz": 6.3, "highest_NQR_line_MHz": 1.75}, "O2": {"Vzz_1e21_V_per_m2": -13.2, "asymmetry": 0.56, "isotope": "17O", "quadrupole_coupling_size_MHz": 8.19, "highest_NQR_line_MHz": 2.33}, "O3": {"Vzz_1e21_V_per_m2": 13.0, "asymmetry": 0.28, "isotope": "17O", "quadrupole_coupling_size_MHz": 8.04, "highest_NQR_line_MHz": 2.38}, "O4": {"Vzz_1e21_V_per_m2": -14.3, "asymmetry": 0.1, "isotope": "17O", "quadrupole_coupling_size_MHz": 8.88, "highest_NQR_line_MHz": 2.66}}}, "ground_state": {"method": "r²SCAN+rVV10", "program": "dft", "energy_above_hull_meV_per_atom": 179, "magnetic_order": "ferromagnetic", "kind_of_order_is_decided_in_this_method": false}, "notes_on_the_results": {"notes": ["By Löwdin's projections, Cu's d orbitals hold 9.31 electrons, and dxy + dx²−y² − (dxz + dyz)/2 − dz² is +0.28, with z along the axis of Vzz. These counts move charge from anions to cations, so they compare only between sites with like neighbours, and to about 0.03 electron. A positive imbalance makes Vzz more positive, but uneven p orbitals, which aren't counted, often outweigh it.", "Where the asymmetry is near 1, Vzz's sign and axis say little.", "The remaining notes are on the crystal's structure and ground state.", "The magnetic order is undecided, since the lowest states are too close to rank with confidence. The spins lie 7.2 Å or more apart and hardly couple, so they would be paramagnetic at all but the lowest temperatures."]}, "run_times": {"this_property": ["r²SCAN+rVV10 single point with electric field gradients (59 atoms, 72 k-points, spin-polarised): 38 s on 16 vCPUs (AMD EPYC).", "r²SCAN+rVV10 single point (59 atoms, 72 k-points, spin-polarised): 2.8 min on 16 vCPUs (Intel Xeon).", "Together these used 54 vCPU-minutes."]}}